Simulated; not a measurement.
{"formula": "Cs3Ti2Br9", "space_group": "Cmc2_1", "property": "electric field gradients and quadrupole couplings", "method": {"name": "r²SCAN+U+rVV10 (U = 1.4 eV on Ti)", "program": "dft", "known_error": "In our tests on 74 crystals, none a known magnet or with a U, 83 quadrupole couplings lay typically 10% from the measured ones, but small ones can be far off, and in four salts with nearly degenerate d orbitals Fe's Mössbauer splittings were mostly 1.6 to 3 times too large."}, "notes": ["The gradients are for atoms at rest. Vzz is the tensor's principal value of largest size. A coupling is the size of eQVzz/h, for the isotope's tabulated quadrupole moment Q (Stone, IAEA, INDC(NDS)-0833, 2021). A site's number counts its element's sites in the structure's order.", "The gradients are those of the magnetic state, whose order, uneven filling of the orbitals or slight distortion can give a site a gradient or an asymmetry that the structure's symmetry forbids. Where it makes a site's atoms differ, the largest is given. An NQR line leaves out the hyperfine field of that order, which would split it.", "The remaining notes are on the crystal's structure and ground state.", "In our tests on five chlorides and bromides, the gap in r²SCAN with a U was up to 1.5 eV too narrow.", "r²SCAN+U+rVV10 can choose the wrong magnetic order, or give one to a crystal that really has none.", "A U can give moments to a compound with one d electron that really has none, as it does the metal SrVO₃, and VO₂, whose ions really pair.", "With a U, an order of the d orbitals can distort a crystal far more than it really does."], "caution": "The crystal's structure or ground state is in some doubt; see the notes after the results.", "values": {"sites": {"Cs1": {"Vzz_1e21_V_per_m2": -1.96, "asymmetry": 0.28, "isotope": "133Cs", "quadrupole_coupling_size_MHz": 0.162, "highest_NQR_line_MHz": 0.035}, "Cs2": {"Vzz_1e21_V_per_m2": 3.28, "asymmetry": 0.33, "isotope": "133Cs", "quadrupole_coupling_size_MHz": 0.272, "highest_NQR_line_MHz": 0.058}, "Cs3": {"Vzz_1e21_V_per_m2": 2.77, "asymmetry": 0.21, "isotope": "133Cs", "quadrupole_coupling_size_MHz": 0.23, "highest_NQR_line_MHz": 0.049}, "Ti1": {"Vzz_1e21_V_per_m2": 7.74, "asymmetry": 0.28, "isotope": "49Ti", "quadrupole_coupling_size_MHz": 46.2, "highest_NQR_line_MHz": 9.82}, "Ti2": {"Vzz_1e21_V_per_m2": 8.73, "asymmetry": 0.1, "isotope": "49Ti", "quadrupole_coupling_size_MHz": 52.1, "highest_NQR_line_MHz": 11.2}, "Br1": {"Vzz_1e21_V_per_m2": 14.7, "asymmetry": 0.5, "Vzz_axis": "towards a neighbouring Ti", "isotope": "79Br", "quadrupole_coupling_size_MHz": 109, "highest_NQR_line_MHz": 57.0}, "Br2": {"Vzz_1e21_V_per_m2": 14.8, "asymmetry": 0.47, "Vzz_axis": "towards a neighbouring Ti", "isotope": "79Br", "quadrupole_coupling_size_MHz": 111, "highest_NQR_line_MHz": 57.4}, "Br3": {"Vzz_1e21_V_per_m2": -14.8, "asymmetry": 0.36, "Vzz_axis": "along a", "isotope": "79Br", "quadrupole_coupling_size_MHz": 111, "highest_NQR_line_MHz": 56.6}, "Br4": {"Vzz_1e21_V_per_m2": -15.4, "asymmetry": 0.4, "Vzz_axis": "at 88° to its shortest bond (to Ti)", "isotope": "79Br", "quadrupole_coupling_size_MHz": 115, "highest_NQR_line_MHz": 58.8}, "Br5": {"Vzz_1e21_V_per_m2": 14.3, "asymmetry": 0.24, "Vzz_axis": "towards a neighbouring Ti", "isotope": "79Br", "quadrupole_coupling_size_MHz": 106, "highest_NQR_line_MHz": 53.7}, "Br6": {"Vzz_1e21_V_per_m2": 14.5, "asymmetry": 0.32, "Vzz_axis": "towards a neighbouring Ti", "isotope": "79Br", "quadrupole_coupling_size_MHz": 108, "highest_NQR_line_MHz": 55.1}}}, "structure": {"cell": {"a": 7.521, "b": 13.164, "c": 18.818}, "sites": [["Cs", "4a", 0, 0.0057, 0], ["Cs", "4a", 0, 0.3275, 0.3277], ["Cs", "4a", 0, 0.3349, 0.6737], ["Ti", "4a", 0, 0.3378, 0.0942], ["Ti", "4a", 0, 0.3404, 0.9084], ["Br", "4a", 0, 0.1726, 0.1634], ["Br", "4a", 0, 0.1762, 0.8384], ["Br", "4a", 0, 0.4966, 0.0029], ["Br", "8b", 0.2359, 0.2592, 0.0003], ["Br", "8b", 0.2435, 0.4216, 0.8378], ["Br", "8b", 0.2497, 0.4141, 0.1628]], "relaxed_in": "r²SCAN+U+rVV10 (U = 1.4 eV on Ti)", "starting_structure": "a calculated one from the Materials Cloud three-dimensional crystals database, as copied in the data set Massive Atomic Diversity"}, "ground_state": {"method": "r²SCAN+U+rVV10", "program": "dft", "energy_above_hull_meV_per_atom": 0, "magnetic_order": "ferromagnetic", "kind_of_order_is_decided_in_this_method": false}, "notes_on_the_results": {"notes": ["By Löwdin's projections, Br2's p orbital along the axis of Vzz holds 1.72 electrons, and the two across it 1.84 each on average; Br3's p orbital along the axis of Vzz holds 1.87 electrons, and the two across it 1.78 each on average; Br4's p orbital along the axis of Vzz holds 1.87 electrons, and the two across it 1.77 each on average. These counts move charge from anions to cations, so they compare only between sites with like neighbours, and to about 0.03 electron. In our tests an imbalance of under 0.2 electron followed the gradient poorly.", "The remaining notes are on the crystal's structure and ground state.", "The crystal's relaxation began in space group P6_3/mmc with 28 atoms in the primitive cell, and didn't keep that symmetry.", "The magnetic order is undecided, since the lowest states are too close to rank with confidence.", "The gap depends on the order: in r²SCAN+U+rVV10 and on the same k-points, another state, with opposed spins and no net moment, has a gap that is 0.06 eV wider.", "The electrons with a U may settle in several states, and this is the lowest that a search found in this cell."]}, "run_times": {"this_property": ["r²SCAN+U+rVV10 single point with electric field gradients (28 atoms, 50 k-points, spin-polarised): 2.3 min on 16 vCPUs (AMD EPYC).", "r²SCAN+U+rVV10 single point (28 atoms, 50 k-points, spin-polarised): 2.3 min on 16 vCPUs (AMD EPYC).", "Together these used 73 vCPU-minutes."]}}